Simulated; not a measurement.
{"formula": "SrMnAsF", "space_group": "P4/nmm", "property": "lattice thermal conductivity", "of": {"temperature_K": 300}, "method": {"name": "the phonons' Boltzmann equation with three-phonon, four-phonon and isotope scattering but none by spins, and wave-like tunnelling between branches, on forces from r²SCAN", "program": "The DFT code, phono3py 4.13 and FourPhonon 1.3, with our own scripts for the force constants", "known_error": "In our test of r²SCAN near 300 K on 44 crystals that are bonded in three dimensions, it lay typically 13% above single crystals' measured values and 50% above polycrystals', and one in ten was off by a factor of 2. None of those was a metal or a magnet, or held hydrogen."}, "notes": ["The crystal is taken as perfectly ordered, and any mixing of its elements on one kind of site, as in a solid solution, would usually lower the conductivity, and greatly if their masses differ widely.", "The conductivity is a mean over directions, for the perfect lattice as it is at 0 K, whether or not that survives to this temperature.", "The force constants were fitted to the forces in 90 randomly displaced supercells, with Born charges found by perturbation theory with PBEsol+U, on the crystal as relaxed in that, with a U of 3.9 eV on Mn.", "The forces are those of the antiferromagnetic state that was calculated, at 0 K. Heat that the spins carry is left out, and so is their scattering of phonons. That scattering would lower the lattice's part, above all where the spins are disordered. In our test at 300 K, MnF₂, MnO and MnTe, and NiO and Fe₂O₃ with a U, came out at 0.7 to 1.4 times their measured conductivities, but Cr₂O₃ at 3.4 times.", "The strongest bonds set the cubic forces' share, which says little of a loosely held atom.", "The carriers' medians are weighted by the heat that each mode carries, and that of the free path needn't be the product of the other two. These medians follow whichever modes still carry the heat, so more scattering can raise them.", "Branches are counted from the lowest at each wavevector.", "The phonons' mesh has 1,183 wavevectors, and a listed mode's share of the heat is that of all its equivalent wavevectors together. The modes nearest Γ also stand for the longer waves that the mesh misses, so their shares, and those of the lowest frequencies, depend on the mesh.", "Tunnelling between branches is in the conductivity, and is left out of the shares of the heat and of the medians.", "The grains' walls are taken to scatter every phonon. The values by axis within one grain include tunnelling.", "The heat capacity and the diffusivity too are the vibrations' alone.", "Wavevectors q are in the reciprocal axes of the conventional cell.", "The remaining notes are on the crystal's structure and ground state.", "r²SCAN can choose the wrong magnetic order, or give one to a crystal that really has none."], "caution": "The crystal's structure or ground state is in some doubt; see the notes after the results.", "structure": {"origin_choice": 2, "cell": {"a": 4.129, "c": 9.104}, "sites": [["Sr", "2c", 0.25, 0.25, 0.3485], ["Mn", "2a", 0.75, 0.25, 0], ["As", "2c", 0.25, 0.25, 0.835], ["F", "2b", 0.75, 0.25, 0.5]], "relaxed_in": "r²SCAN", "starting_structure": "a calculated one from the Open Quantum Materials Database"}, "values": {"conductivity_W_per_m_K": 6.8, "conductivity_by_axis_W_per_m_K": {"a": 8.1, "b": 8.1, "c": 4.4}, "isotopically_pure_conductivity_W_per_m_K": 6.8, "conductivity_in_100_nm_grains_W_per_m_K": 4.5, "conductivity_by_axis_within_one_100_nm_grain_W_per_m_K": {"a": 5.5, "b": 5.5, "c": 2.5}, "frequency_below_which_heat_is_carried_in_100_nm_grains_cm-1": {"50%": 80, "90%": 191}, "percent_of_heat_by_the_lowest_three_branches_in_100_nm_grains": 54, "lattice_thermal_diffusivity_mm2_per_s": 3.4, "isochoric_heat_capacity_MJ_per_m3_K": 2.0, "heat_carriers": {"median_free_path_nm": 26, "median_speed_km_per_s": 2.4, "median_lifetime_ps": 9.9, "percent_of_heat_capacity_that_carries_half_the_heat": 2.0}, "frequency_below_which_heat_is_carried_cm-1": {"50%": 62, "90%": 149}, "percent_of_heat_by_frequency_cm-1": {"0 to 25": 13, "25 to 50": 29, "50 to 75": 18, "75 to 100": 17, "100 to 125": 9, "125 to 150": 3, "150 to 175": 2, "175 to 200": 2, "200 to 225": 1, "over 225": 5}, "percent_of_heat_by_branch": {"1": 23, "2": 18, "3": 26, "4": 4, "5": 7, "6": 4, "7 to 24": 18}, "modes_that_carry_the_most_heat": [{"branch": 3, "at": "q = (1/13, 0, 0)", "equivalent_wavevectors": 4, "frequency_cm-1": 30, "speed_km_per_s": 4.8, "lifetime_ps": 99, "percent_of_heat": 6.0}, {"branch": 3, "at": "q = (0, 0, 1/7)", "equivalent_wavevectors": 2, "frequency_cm-1": 21, "speed_km_per_s": 4.0, "lifetime_ps": 220, "percent_of_heat": 3.6}, {"branch": 1, "at": "q = (1/13, 0, 1/7)", "equivalent_wavevectors": 8, "frequency_cm-1": 20, "speed_km_per_s": 2.4, "lifetime_ps": 130, "percent_of_heat": 3.2}, {"branch": 2, "at": "q = (1/13, 1/13, 0)", "equivalent_wavevectors": 4, "frequency_cm-1": 27, "speed_km_per_s": 3.0, "lifetime_ps": 130, "percent_of_heat": 2.6}, {"branch": 3, "at": "q = (1/13, 0, 1/7)", "equivalent_wavevectors": 8, "frequency_cm-1": 38, "speed_km_per_s": 4.5, "lifetime_ps": 24, "percent_of_heat": 2.1}, {"branch": 1, "at": "q = (1/13, 0, 0)", "equivalent_wavevectors": 4, "frequency_cm-1": 16, "speed_km_per_s": 2.5, "lifetime_ps": 110, "percent_of_heat": 1.9}, {"branch": 3, "at": "q = (1/13, 1/13, 0)", "equivalent_wavevectors": 4, "frequency_cm-1": 39, "speed_km_per_s": 4.3, "lifetime_ps": 41, "percent_of_heat": 1.7}, {"branch": 2, "at": "q = (1/13, 1/13, 1/7)", "equivalent_wavevectors": 8, "frequency_cm-1": 30, "speed_km_per_s": 2.9, "lifetime_ps": 42, "percent_of_heat": 1.3}], "heat_capacity_weighted_anharmonic_linewidth_percent_of_frequency": 1.2, "cubic_forces_at_classical_thermal_displacements_percent_of_harmonic": 20, "four_phonon_percent_of_heat_carrying_phonons_scattering": 7, "tunnelling_percent_of_conductivity": 2}, "ground_state": {"method": "r²SCAN", "program": "dft", "energy_above_hull_meV_per_atom": 0, "magnetic_order": "antiferromagnetic"}, "notes_on_the_results": {"notes": ["The conductivity would be 9% higher without four-phonon scattering, and 4% lower in the relaxation-time approximation.", "Our own correction for the longest sound waves, which phono3py's mesh samples poorly, gives 10% of the conductivity.", "By the fitted force constants, the lowest optical mode at Γ is 75 cm⁻¹, moving the atoms mostly perpendicular to c, with 46% of its kinetic energy on Sr, 24% on Mn and 22% on As; and the lowest mode of the waves that double the cell, at Z, is 45 cm⁻¹, moving the atoms mostly perpendicular to c, with 52% of its kinetic energy on As and 44% on Mn. A mode can be low because its atoms are heavy, so these shares needn't show which atom is held most loosely.", "A separate calculation of its harmonic spectrum, by frozen waves, found no imaginary mode at its own wavevectors.", "The remaining notes are on the crystal's structure and ground state.", "Without a U, the gap in r²SCAN of a compound with moments on an open d shell can be several times too narrow."]}, "run_times": {"this_property": ["Drawing of randomly displaced supercells: 1 s on 4 vCPUs (Intel Xeon).", "r²SCAN single point, 80 runs (spin-polarised): from 10 s (32 atoms, 2×2×2 k-mesh) to 42 s (40 atoms, 3×3×3 k-mesh) on 16 vCPUs, summing to 25 min.", "r²SCAN single point, 14 runs (24 atoms, 12 k-points, spin-polarised): 23 to 33 s each on 4 vCPUs (AMD EPYC), summing to 6.1 min.", "PBEsol+U single point, 2 runs (8 atoms, spin-polarised): 8 s (64 k-points) and 14 s (256 k-points) on 4 vCPUs (AMD EPYC).", "PBEsol+U relaxation (8 atoms, 64 k-points, spin-polarised, 6 steps): 15 s on 4 vCPUs (AMD EPYC).", "PBEsol+U single point with band energies, 6 runs (8 atoms, 256 k-points, spin-polarised): from 13 s (bands at 6 k-points) to 22 s (bands at 55 k-points) on 4 vCPUs (AMD EPYC), summing to 1.7 min.", "PBEsol+U DFPT permittivity and Born charges with their ground state (8 atoms, 144 k-points, further k-points of its own for the field's response, spin-polarised): 30 s on 16 vCPUs (AMD EPYC).", "phono3py and FourPhonon, phonon Boltzmann transport with three-phonon scattering and randomly sampled four-phonon processes, after a fit of force constants to given forces (8 atoms, 1,183 three-phonon q-points): 2.1 min on 16 vCPUs (AMD EPYC).", "Together these used 7.9 vCPU-hours."]}}